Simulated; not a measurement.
{"formula": "Ca(SCN)2", "space_group": "C2/c", "property": "point defect", "of": {"defect": "N on S's site"}, "method": {"name": "HSE06 supercell at one k-point, with the atoms held where r²SCAN left them after a search in PBEsol, and corrected for its size", "program": "VASP 6.6.1, with our DFT code for the band gap and the permittivities, and pydefect 0.10.1 for the correction"}, "notes": ["Charges from +1 to −1 were calculated, in a supercell of 56 atoms whose images lie 10.1 Å apart. There, at one mean-value k-point, away from Γ, VASP relaxed ten defect structures with PBEsol, and then, with r²SCAN, the best at each charge that the defect held. A relaxation stops, often at its first step in the second functional, once it is predicted to gain under 4 meV more in the first or 8 meV in the second, and that gain is counted. One that runs out of steps may have up to 50 meV left. The size correction (after Kumagai and Oba) uses a static permittivity of 5.7 to 8.6 by axis.", "Only the nearest neighbours are listed, so longer bonds may be left out.", "The remaining notes are on the crystal's structure and ground state.", "The gap in r²SCAN is typically 20 to 30% too narrow, by our tests."], "caution": "Some of these results are doubtful; see the notes after them.", "values": {"host_band_gap_eV": 4.6, "stable_charges": [1, 0, -1], "transition_levels": [{"charges": "+1/0", "above_valence_band_eV": 0.83, "below_conduction_band_eV": 3.76}, {"charges": "0/-1", "above_valence_band_eV": 1.42, "below_conduction_band_eV": 3.18}]}, "structure": {"cell": {"a": 9.754, "b": 6.404, "c": 7.761, "beta": 90.29}, "sites": [["Ca", "4e", 0, 0.0883, 0.25], ["C", "8f", 0.1162, 0.3599, 0.8979], ["N", "8f", 0.0566, 0.2128, 0.95], ["S", "8f", 0.2006, 0.4426, 0.3233]], "relaxed_in": "r²SCAN", "starting_structure": "a measured one from the Crystallography Open Database"}, "ground_state": {"method": "r²SCAN", "program": "our DFT code", "energy_above_hull_meV_per_atom": 193, "magnetic_order": "none"}, "notes_on_the_results": {"notes": ["VASP then ran HSE06 on three of the defect's structures and on the perfect cell, with the atoms held. Those are the states that were stable in r²SCAN or might become so, and the hybrid hasn't tested any other charge. The valence-band top is the perfect cell's highest level, moved by r²SCAN's step from its k-point to the true top, and the gap of 4.6 eV is HSE06's by our DFT code.", "As the Fermi level rises through the gap, the defect's charge goes from +1 to 0, then −1. (+1/0) lies 0.83 eV above the valence-band top and 3.76 eV below the conduction-band bottom. (0/−1) lies 1.42 eV above the valence-band top and 3.18 eV below the conduction-band bottom.", "Counting from the valence-band top, the study from r²SCAN's energies, in the same gap, has (+1/0) at 0.51 eV; (0/−1) at 1.40 eV.", "At a charge of −1, it has 1 C at 1.24 Å, where S had 1 C at 1.62 Å, and lies 0.3 Å off the site. At a charge of 0, with one unpaired electron and 80% of the atoms' spin on two N, it has 1 C at 1.21 Å, where S had 1 C at 1.62 Å, and lies 0.8 Å off the site. At a charge of +1, it has 1 C at 1.18 Å, where S had 1 C at 1.62 Å, and lies 0.7 Å off the site, and one S atom has moved 1.2 Å towards the defect's site, and one N and one S have formed a bond of 1.77 Å.", "At a charge of +1, HSE06 leaves a force of 1.3 eV/Å, net of any in the perfect cell, on an atom, so that state might gain up to some tenths of an eV by relaxing.", "HSE06 often makes so wide a gap too narrow, by a few tenths of an eV or, in the widest, by over 2 eV, so levels may lie further from one edge or both than is given, and one just inside the true gap may be missed."], "on_the_method": {"known_error": "This sort of defect wasn't checked systematically, but donors' levels deeper than 0.1 eV were 0.3 eV from measured ones on average, and anion vacancies' 0.5 eV."}}, "run_times": {"this_property": ["Our DFT code, r²SCAN single point (14 atoms, 48 k-points): 9 s on 4 vCPUs (Intel Xeon Platinum 8488C).", "Our DFT code, HSE06 single point with band energies (14 atoms, 24 k-points, bands at 7 k-points): 73 s on 16 vCPUs (AMD EPYC).", "Our DFT code, r²SCAN single point with band energies (14 atoms, 75 k-points, bands at 4 k-points): 12 s on 4 vCPUs (AMD EPYC).", "Our DFT code, r²SCAN DFPT Γ-point phonons, permittivity and Born charges with their ground state (14 atoms, 48 k-points, further k-points of its own for the field's response): 26 s on 16 vCPUs (AMD EPYC).", "pydefect, finite-size charge corrections, 11 runs: 2 to 4 s each on 4 vCPUs, summing to 29 s.", "Its runs, timed or not, include those on the perfect crystal, and the semilocal search for the defect's structures."]}}